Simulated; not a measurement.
{"formula": "Rb4MgPu3O12", "space_group": "Im-3m", "property": "band gap", "method": {"name": "HSE06, without phonons or spin–orbit coupling", "program": "dft", "known_error": "We have no test on such magnets, and in our tests on four magnetic dioxides of actinides HSE06 missed the measured gap by 0.3 eV on average."}, "notes": ["Whether the gap is direct is left open, since the calculated cell is nearly 4 copies of a smaller one, whose bands it folds together.", "HSE06 with spin–orbit coupling isn't set up here for magnets.", "Spin–orbit coupling, which is left out, splits a partly filled f shell, and may change this gap markedly.", "The remaining notes are on the crystal's structure and ground state.", "A partly filled 5f shell has several states in r²SCAN, and a calculation can end in one that is up to 0.1 eV per atom above the lowest, with another gap and another ranking of the magnetic orders.", "r²SCAN puts the filled 5f levels of plutonium too high and the empty ones too low, so the real gap may be much wider than r²SCAN's, as it was by 1.5 to 2 eV in our tests of three dioxides.", "The ground state's two gaps alone don't show whether spin–orbit coupling has inverted the bands.", "r²SCAN can choose the wrong magnetic order, or give one to a crystal that really has none."], "caution": "The crystal's structure or ground state is in some doubt; see the notes after the results.", "structure": {"cell": {"a": 8.474}, "sites": [["Rb", "8c", 0.25, 0.25, 0.25], ["Mg", "2a", 0, 0, 0], ["Pu", "6b", 0, 0.5, 0.5], ["O", "12d", 0.25, 0, 0.5], ["O", "12e", 0.2696, 0, 0]], "relaxed_in": "r²SCAN", "starting_structure": "a calculated one from the Alexandria database"}, "values": {"band_gap_eV": 2.03, "gap_type": null, "least_direct_gap_eV": null, "band_gap_with_spin_orbit_eV": null}, "ground_state": {"method": "r²SCAN", "program": "dft", "energy_above_hull_meV_per_atom": 56, "band_gap_eV": 0.36, "band_gap_with_spin_orbit_eV": 0.1, "magnetic_order": "ferromagnetic"}, "notes_on_the_results": {"notes": ["The remaining notes are on the crystal's structure and ground state.", "The ground state's moments on plutonium are the spins alone, without the orbital moments that spin–orbit coupling brings. The real moments on plutonium, and their order, may be quite different, or they may vanish."]}, "run_times": {"this_property": ["HSE06 single point with band energies, 2 runs (20 atoms, 3×3×3 k-mesh, bands at 4 k-points, spin-polarised): 78 s to 2.1 min each on 16 vCPUs.", "PBEsol+U single point, 2 runs (20 atoms, 2×2×2 k-mesh, spin-polarised): 14 to 15 s each on 4 vCPUs (Intel Xeon).", "PBEsol+U search for the lowest filling of the orbitals (20 atoms, 2×2×2 k-mesh, spin-polarised, light settings): 3.3 min on 4 vCPUs (Intel Xeon).", "Together these used 69 vCPU-minutes."]}}